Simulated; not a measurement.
{"formula": "CuInSeS", "space_group": "Cc", "property": "point defect", "of": {"defect": "Mg on Cu's site"}, "method": {"name": "HSE06 supercell at one k-point, with the atoms held where r²SCAN left them after a search in PBEsol, and corrected for its size", "program": "VASP 6.6.1, with our DFT code for the band gap and the permittivities, and pydefect 0.10.1 for the correction"}, "notes": ["A shallow level's depth isn't the hybrid's own, since the model takes its mass and permittivity from the study in r²SCAN.", "The remaining notes are on the crystal's structure and ground state.", "r²SCAN puts Cu's and Ag's filled d levels too high, so such a compound's gap is typically 0.6 to 1.1 eV too narrow, and can close."], "caution": "Some of these results are doubtful; see the notes after them.", "values": {"host_band_gap_eV": 1.0, "stable_charges": [1, 0], "transition_levels": [{"charges": "+1/0", "above_valence_band_eV": 1.0, "below_conduction_band_eV": 0.0, "kind": "shallow donor"}]}, "structure": {"cell": {"a": 8.006, "b": 8.007, "c": 6.958, "beta": 125.06}, "sites": [["Cu", "4a", 0, 0.1088, 0], ["In", "4a", 0.0193, 0.3709, 0.4992], ["Se", "4a", 0.3713, 0.1419, 0.2489], ["S", "4a", 0.401, 0.3873, 0.7497]], "relaxed_in": "r²SCAN", "starting_structure": "a calculated one from the Open Quantum Materials Database"}, "ground_state": {"method": "r²SCAN", "program": "our DFT code", "energy_above_hull_meV_per_atom": 2, "magnetic_order": "none"}, "notes_on_the_results": {"notes": ["Charges from +1 to −1 were calculated, in a supercell of 48 atoms whose images lie 10.6 Å apart. There, at one mean-value k-point, away from Γ, VASP relaxed eleven defect structures with PBEsol, and then, with r²SCAN, the best at each charge that the defect held. A relaxation stops, often at its first step in the second functional, once it is predicted to gain under 4 meV more in the first or 8 meV in the second, and that gain is counted. One that runs out of steps may have up to 50 meV left. The size correction (after Kumagai and Oba) uses a static permittivity of 11.5 to 12.0 by axis, from our DFT code's perturbation theory with r²SCAN. That functional gives this crystal a direct gap of only 0.25 eV, so the permittivity is a rough one, from a coarse k-mesh that avoids the points of high symmetry.", "VASP then ran HSE06 on two of the defect's structures and on the perfect cell, with the atoms held. Those are the states that were stable in r²SCAN or might become so, and the hybrid hasn't tested any other charge. The valence-band top is the perfect cell's highest level, moved by r²SCAN's step from its k-point to the true top, and the gap of 1.0 eV is HSE06's by our DFT code.", "As the Fermi level rises through the gap, the defect's charge goes from +1 to 0. (+1/0) is shallow: no deeper state of its electron was found, and a hydrogen-like model with a calculated band mass of 0.1 free-electron masses binds it by under 0.01 eV. No negative state was found to be stable in the gap.", "Counting from the valence-band top, the study from r²SCAN's energies, in the same gap, has (+1/0) shallow, under 0.01 eV from the conduction-band bottom by a hydrogen-like model.", "At a charge of +1, it has 2 S at 2.44 Å and 2 Se at 2.54 Å, where Cu had 2 S at 2.29 Å and 2 Se at 2.45 Å.", "In HSE06 some of the charge is in a band at a charge of 0, so that state is left out.", "At a charge of −1 the extra electrons spread widely from each of the search's usual starting structures that settled in PBEsol, whose conduction band lies too low. So four distorted starting structures were relaxed again at a k-point where that band lies 0.24 eV higher. The lowest structure that kept those electrons localised was relaxed in r²SCAN at the usual k-point, and kept them there too.", "These further numbers aren't settled. A state at a charge of 0 isn't counted, since some of the charge is in a band. If it is counted, then by HSE06's own states, at +1 and 0, (+1/0) lies 1.00 eV inside the conduction band. The energy of so spread an electron depends on the cell. At its one k-point, the perfect crystal's lowest empty level lies 1.20 eV above the conduction-band bottom, and the electron gains up to 0.12 eV by exchange with itself.", "With so narrow a gap in r²SCAN the bands are far from parabolic, so the band mass is rough, and so is a shallow level's depth. Only the nearest neighbours are listed, so longer bonds may be left out."], "on_the_method": {"known_error": "Twenty donors' levels were 0.13 eV from measured ones on average, but the eight deeper than 0.1 eV were 0.3 off and the worst 1.2."}}, "run_times": {"this_property": ["Our DFT code, r²SCAN single point (8 atoms, 60 k-points): 11 s on 4 vCPUs (AMD EPYC).", "Our DFT code, HSE06 single point with band energies (8 atoms, 75 k-points, bands at 1 k-point): 77 s on 16 vCPUs (AMD EPYC).", "Our DFT code, r²SCAN single point with band energies (8 atoms, 5×5×5 k-mesh, bands at 4 k-points): 16 s on 4 vCPUs (AMD EPYC).", "Our DFT code, r²SCAN DFPT permittivity and Born charges with their ground state (8 atoms, 48 k-points): 2.9 min on 16 vCPUs (AMD EPYC).", "Our DFT code, r²SCAN DFPT Γ-point phonons with their ground state (8 atoms, 48 k-points): 13 min on 16 vCPUs (AMD EPYC).", "pydefect, finite-size charge corrections, 14 runs: 2 s each on 4 vCPUs, summing to 28 s.", "Its runs, timed or not, include those on the perfect crystal, and the semilocal search for the defect's structures."]}}